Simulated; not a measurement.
{"formula": "AgCoPuCl6", "space_group": "P-31c", "property": "electric field gradients and quadrupole couplings", "method": {"name": "r²SCAN+U (U = 2.3 eV on Co and 1 eV on Pu)", "program": "dft", "known_error": "In our tests on 74 crystals, none a known magnet or with a U, 83 quadrupole couplings lay typically 10% from the measured ones, but small ones can be far off, and in four salts with nearly degenerate d orbitals Fe's Mössbauer splittings were mostly 1.6 to 3 times too large."}, "notes": ["The gradients are for atoms at rest. Vzz is the tensor's principal value of largest size. A coupling is the size of eQVzz/h, for the isotope's tabulated quadrupole moment Q (Stone, IAEA, INDC(NDS)-0833, 2021).", "Spin–orbit coupling is left out, which can move the gradients at and beside Pu. In our tests it moved some heavy elements' by next to nothing, and Bi's in Bi₂Se₃ by over half.", "The remaining notes are on the crystal's structure and ground state.", "In our tests on five chlorides and bromides, the gap in r²SCAN with a U was up to 1.5 eV too narrow.", "With spin–orbit coupling a gap in r²SCAN+U is usually too narrow, so it needn't be nearer the real one than the gap without.", "r²SCAN+U can choose the wrong magnetic order, or give one to a crystal that really has none."], "caution": "The crystal's structure or ground state is in some doubt; see the notes after the results.", "structure": {"cell": {"a": 6.662, "c": 11.829}, "sites": [["Ag", "2b", 0, 0, 0], ["Co", "2c", "1/3", "2/3", 0.25], ["Pu", "2d", "2/3", "1/3", 0.25], ["Cl", "12i", 0.0307, 0.3619, 0.1299]], "relaxed_in": "r²SCAN+U (U = 2.3 eV on Co and 1 eV on Pu)", "starting_structure": "a calculated one from the Alexandria database"}, "values": {"sites": {"Ag": {"Vzz_1e21_V_per_m2": -0.53, "asymmetry": 0.51}, "Co": {"Vzz_1e21_V_per_m2": 7.98, "asymmetry": 0.05, "isotope": "59Co", "quadrupole_coupling_size_MHz": 81.0, "highest_NQR_line_MHz": 17.4}, "Pu": {"Vzz_1e21_V_per_m2": null}, "Cl": {"Vzz_1e21_V_per_m2": -7.88, "asymmetry": 0.74, "isotope": "35Cl", "quadrupole_coupling_size_MHz": 15.6, "highest_NQR_line_MHz": 8.46}}}, "ground_state": {"method": "r²SCAN+U", "program": "dft", "energy_above_hull_meV_per_atom": 47, "magnetic_order": "antiferromagnetic"}, "notes_on_the_results": {"notes": ["In 10²¹ V/m², Vzz comes out as +19.3 (asymmetry 0.18) at Pu. That isn't given as a value, since the f shell may be partly filled, and this calculation can't be relied on for which of its orbitals are filled.", "By Löwdin's projections, Cl's p orbital along the axis of Vzz holds 1.90 electrons, and the two across it 1.80 each on average. These counts move charge from anions to cations, so they compare only between sites with like neighbours, and to about 0.03 electron. In our tests an imbalance of under 0.2 electron followed the gradient poorly.", "The gradients are those of the magnetic state, whose order, uneven filling of the orbitals or slight distortion can give a site a gradient or an asymmetry that the structure's symmetry forbids. Where it makes a site's atoms differ, the largest is given. Vzz runs from ±7.46 to 7.88 at Cl. An NQR line leaves out the hyperfine field of that order, which would split it.", "The remaining notes are on the crystal's structure and ground state.", "The ground state's moments on plutonium are the spins alone, without the orbital moments that spin–orbit coupling brings. The real moments on plutonium, and their order, may be quite different, or they may vanish.", "An order of the f orbitals strains the crystal by up to 0.5% and shifts atoms by up to 0.01 Å, which is averaged out in the structure that is given.", "The electrons with a U may settle in several states, and this is the lowest that a search found in this cell."]}, "run_times": {"this_property": ["r²SCAN+U single point with electric field gradients (18 atoms, 108 k-points, spin-polarised): 2.7 min on 16 vCPUs (Intel Xeon).", "r²SCAN+U single point (18 atoms, 108 k-points, spin-polarised): 2.4 min on 16 vCPUs (Intel Xeon).", "Together these used 80 vCPU-minutes."]}}